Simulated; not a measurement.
{"formula": "LiScSi2O6", "space_group": "C2/c", "property": "refractive index and optical absorption", "method": {"name": "r²SCAN by independent particles, moved to HSE06's gap, without excitons, local fields, phonons or spin–orbit coupling", "program": "dft", "known_error": "In our tests on 54 crystals with direct gaps over 1.2 eV, it missed the refractive index measured below the gap by 3% on average, while Abbe numbers were about a quarter too high, and absorption near the edge was often only half the measured."}, "notes": ["The onsets share the error of HSE06's gap. In our tests on 19 crystals other than halides to which it gave over 6 eV, HSE06 missed the measured gap, mostly an edge of absorption, by 0.65 eV on average, and was usually too narrow.", "Coordinates of k are in the reciprocal axes of the conventional cell.", "The remaining notes are on the crystal's structure and ground state.", "The gap in r²SCAN is typically 20 to 30% too narrow, by our tests."], "values": {"refractive_index_at_long_wavelengths": 1.67, "electronic_permittivity": 2.8, "refractive_index_at_589_nm": 1.69, "refractive_index_at_589_nm_by_polarisation": {"at 55° from a": 1.68, "along b": 1.69, "at 35° from c": 1.69}, "birefringence_at_long_wavelengths": 0.011, "birefringence_at_589_nm": 0.013, "abbe_number": 65, "onset_of_direct_absorption_at_1_per_μm_eV": 7.21, "onset_above_band_gap_eV": 0.13, "onset_of_direct_absorption_at_10_per_μm_eV": 7.39, "direct_absorption_at_589_nm_per_μm": 0, "efficiency_of_an_ideal_solar_cell_0.5_μm_thick_by_direct_absorption_percent": 0.0}, "measured": ["Measured: refractive index 1.71 (spodumene type, at 589 nm, middle principal value).", "Measured: refractive index 1.702 (at 589 nm, least principal value, optical measurement).", "Measured: refractive index 1.702 (spodumene type, at 589 nm, least principal value)."], "structure": {"cell": {"a": 9.783, "b": 8.986, "c": 5.359, "beta": 110.36}, "sites": [["Li", "4e", 0, 0.2545, 0.25], ["Sc", "4e", 0, 0.6065, 0.25], ["Si", "8f", 0.2002, 0.0866, 0.7225], ["O", "8f", 0.1212, 0.4159, 0.1583], ["O", "8f", 0.1279, 0.2483, 0.6499], ["O", "8f", 0.1455, 0.0102, 0.948]], "relaxed_in": "r²SCAN", "starting_structure": "a measured one from the Crystallography Open Database"}, "ground_state": {"method": "r²SCAN", "program": "dft", "energy_above_hull_meV_per_atom": 0, "magnetic_order": "none"}, "notes_on_the_results": {"notes": ["Every transition is moved up by 1.45 eV, which makes the least direct gap 7.20 eV, as in HSE06. The band gap in HSE06 is 7.08 eV, and without phonons nothing is absorbed between the two.", "The transition across r²SCAN's least direct gap, at a point near k = (0.17, 0.08, −0.51), is weak: its Kane energy 2|p|²/m is 0.33 eV, as a mean over polarisations. That is summed over the 2 transitions within about 0.03 eV of the lowest. The first transition at that point whose mean Kane energy is 1 eV or more lies 2.04 eV higher.", "Some polarisation reaches 1 per μm at 7.20 eV, and at 7.29 eV all of them do, a spread of 0.08 eV. The first polarisation lies nearly perpendicular to the bc plane and the last at 14° from c, 82° apart.", "Up to 14 eV, the mean ε₂, smoothed, has peaks of 2.0 at 8.1 eV, 3.1 at 10.0 eV, 2.9 at 12.2 eV and 3.3 at 13.2 eV."]}, "run_times": {"this_property": ["HSE06 single point with band energies (20 atoms, 30 k-points, bands at 7 k-points): 19 s on 16 vCPUs (AMD EPYC).", "r²SCAN single point with independent-particle optics, 2 runs (20 atoms, 75 k-points): 20 s (1 k-point for the optics, 48 empty bands) and 3.5 min (66 empty bands) on 4 vCPUs (AMD EPYC).", "Together these used 21 vCPU-minutes."]}}